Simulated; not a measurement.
{"formula": "Sc12Co5Al", "space_group": "Immm", "property": "magnetic ground state among collinear orders", "method": {"name": "r²SCAN", "program": "dft", "known_error": "On metals of V to Ni other than oxides and halides in our tests, it told rightly whether a magnet has a net moment or is an antiferromagnet in 82 of 96, made strong magnets' net moments 14% too large on average, and gave moments to 13 of 22 that have no magnetic order. Its competing phases and elements may have used any of our builds. Put on one zero, their energies agreed within 0.13 meV per atom in nine of ten, but about one magnetic run in fifty ended in another state."}, "notes": ["The moments are spins alone, and a site's is that within a sphere whose radius is about 0.4 of its atom's shortest bond.", "A label such as Sc2 counts that element's sites, in the structure's order.", "r²SCAN puts the magnetic metals Cr, Fe and Co too low in energy beside many of their compounds, so one that has been made can seem unstable, most of all where that element is among its competing phases.", "Plain r²SCAN's moments in the antiferromagnetic metals that we tested were about right where the measured ones are large, but 1 to 2 μB too high where those are about 2 μB or less. Plain r²SCAN also gives moments, small or large, to many metals that have no magnetic order."], "caution": "Some of these results are doubtful; see the notes after them.", "values": {"magnetic_order": "antiferromagnetic", "kind_of_order_is_decided_in_this_method": true, "net_moment_μB_per_formula_unit": 0.0, "site_moments_μB": {"Sc2": [0.06, -0.06], "Sc3": [0.06, -0.06], "Co1": [1.2, -1.2], "Co2": [0.18, -0.18], "Co3": [0.55, -0.55]}, "list_of_orders": [{"order": "the ground state's order (spins opposed in all of the Co1–Co3 pairs at 4.45 Å and none at 5.59 Å)", "energy_meV_per_magnetic_atom": -5.7}, {"order": "spins opposed in all of the Co1–Co3 pairs at 4.45 Å and half at 5.59 Å", "energy_meV_per_magnetic_atom": -4.3}, {"order": "spins opposed in all of the Co1–Co3 pairs at 4.45 Å and all at 5.59 Å", "energy_meV_per_magnetic_atom": 0}, {"order": "another order (1.1 μB on only 1/3 of the Co)", "energy_meV_per_magnetic_atom": 6.0}]}, "structure": {"cell": {"a": 8.716, "b": 8.619, "c": 9.187}, "sites": [["Sc", "8l", 0, 0.3065, 0.3228], ["Sc", "8m", 0.1926, 0, 0.2273], ["Sc", "8n", 0.1826, 0.2789, 0], ["Co", "2a", 0, 0, 0], ["Co", "4e", 0.3492, 0, 0], ["Co", "4j", 0.5, 0, 0.3813], ["Al", "2c", 0.5, 0.5, 0]], "relaxed_in": "r²SCAN", "starting_structure": "a calculated one from the Alexandria database"}, "ground_state": {"method": "r²SCAN", "program": "dft", "energy_above_hull_meV_per_atom": 17}, "notes_on_the_results": {"notes": ["By their coarse meshes of k-points, the list's energies can be several meV off.", "Spins are parallel out to 2.18 Å, and opposed in all of the Co1–Co3 pairs at 4.45 Å and in none at 5.59 Å. That leaves out the Co atoms with smaller moments. The spins form alternating (010) layers, 4.3 Å apart.", "This is the lowest state found from 11 collinear starts. The list's distances and energies, per magnetic atom, are from rougher runs with fewer k-points, on the structure relaxed from parallel spins. With the full k-points, and relaxed only where that promised a gain, this state lies 5.6 meV per magnetic atom below the state that parallel spins led to. Relaxing this order promised next to no gain, so its structure is the one to which the parallel start relaxed. Some spins of a parallel start turned over by themselves, so there is no relaxed parallel state to compare with. The list leaves out further states, from +6.2 up. The atoms that count as magnetic here are 3/5 of the Co."]}}